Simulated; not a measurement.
{"step": "CHCHCHCHCH* → CHCHCHCCH* + H*", "face": "NiSi(010)", "about": "Part of a network of reactions for the thermal atomic layer deposition of NiSi on itself. The slab was cut from the crystal at rev-vdW-DF2's lattice (a = 5.156, b = 3.364, c = 5.600 Å), and is 6.7 Å thick, with its lowest 40% of atoms held and Ni and Si outermost. In rev-vdW-DF2 its surface energy is 16% above that of the lowest face that was tried, (111), at chemical potentials midway between those of the film's equilibria with its two neighbouring solids. In rev-vdW-DF2's tests of this slab with Cl, CO and an adatom, a finer k-mesh than the energies' moved an energy of adsorption by up to 0.01 eV (0.9%), a wider cell (where the site was the same) by 0.05 eV (3.9%), and more held layers by 0.03 eV (2.3%), where the percentages are of those energies' mean size. Large adsorbates in the wide cell also shift the top atoms sideways, by up to 0.5 Å, which those tests don't cover. ", "method": "Plane-wave PAW DFT in our DFT code. rev-vdW-DF2 made the structures and vibrations, from starts that learned potentials proposed, and r²SCAN+rVV10, optB88-vdW and RPBE are single points on those structures. optB88-vdW is close kin to rev-vdW-DF2, so their agreement shows little, and RPBE has no dispersion, so it binds large fragments too weakly. A star marks what is adsorbed. Each fragment is alone in its cell on a clean face, where a film that grows is crowded and rough. Energies are electronic, with no zero-point energy unless they say so. The slab is Ni40Si40, with its lowest 32 atoms held, in a cell of 1.16 nm² by 22.5 Å, with a dipole correction. Its k-mesh is 2×2 shifted for structures and 3×3 shifted for energies, which are extrapolated from a Gaussian smearing of 0.2 eV. Each energy had a search for lower electronic states. rev-vdW-DF2's also tested for a magnet, and the other methods have spin only where it found one. Wavenumbers are with the slab held still, so by the reduced mass the stretch of a bond to one of its atoms is too low, by up to about half where that atom is much the lighter. Reactants and products are each at their lowest found, and apart, from runs that aren't among those timed here. Atoms count as bonded within 1.22 times the sum of their covalent radii plus 0.1 Å, and hollows of different stacking aren't told apart.", "search": "The learned potential PET-MAD began 18 scans and 40 guesses with the bonds half made, and refined the lowest, which it also tried at 24 other places. Another learned potential climbed from 32 copies of the lowest tops. DFT tried 4 of the lowest paths, and a lower one may exist. Moves between sites and conformers are taken to be faster than the step. One calculator jumped between all these structures, which is the likely cause of any warning on its trajectory's energy.", "known_errors": ["Against 15 barriers of small molecules on Ru, Rh, Ir and NiAl, derived from measurements (three are those of functionals that match molecular beams, one of them RPBE), the mean absolute error was 0.41 eV (46% of the mean size) in rev-vdW-DF2, 0.50 (55%) in r²SCAN+rVV10, 0.35 (39%) in optB88-vdW and 0.16 (18%) in RPBE. On average rev-vdW-DF2 put the 7 from the gas 0.56 eV (77%) too low, the 5 splittings on the surface 0.29 eV (31%) too low and the 3 recombinations 0.28 eV (22%) too high. In rev-vdW-DF2, 29 differences between them of over 0.2 eV (0.87 on average) were 58% off, and 86% had the right sign. So rev-vdW-DF2 missed our pass mark (0.2 eV and 25%, with differences under 50% off and 85% right in sign). RPBE met it. Trends between faces are barely tested. No measured case had a halogen, a precursor or a large ligand, or was on Mo or a silicide.", "A random 162 steps were searched again on PET-MAD alone, about three times as hard and from another seed. In rev-vdW-DF2 its top was over 0.1 eV lower (about 14% of a typical barrier) in 24, and that much higher in 11. Only 10 of the lower ones were converged saddles that lead to the products, and those were at most 0.5 eV lower.", "As a test of the program alone, VASP made r²SCAN+rVV10 single points on the same structures for 1099 steps of smaller fragments without spin. Its barriers differed from our DFT code's by a mean 0.004 eV (0.6% of their mean size), and by at most 0.03."], "outcome": "The top is a saddle that was converged on DFT's forces, with a negative curvature along its mode. DFT relaxations from its two sides gave the structures before and after it. Those could stop at 0.05 eV/Å, so either may be a shelf and no true minimum.", "top_above_the_reactants_eV": {"rev-vdW-DF2": 1.22, "r²SCAN+rVV10": 1.26, "optB88-vdW": 1.28, "RPBE": 1.22, "range": "0.06 eV, 5% of their mean size (0.06 eV without RPBE)"}, "reaction_energy_eV": {"rev-vdW-DF2": 0.11, "r²SCAN+rVV10": -0.08, "optB88-vdW": 0.11, "RPBE": 0.02, "range": "0.19 eV, of values near zero (0.19 eV without RPBE)", "signs": "differ"}, "rates": {"about": "By transition-state theory, at kT/h over the highest in free energy of the top and the two sides, with no tunnelling, diffusion or count of equivalent paths. Where two fragments meet, a constant is per site, and is to be multiplied by both coverages. The adsorbate's atoms vibrate harmonically on a rigid slab, with imaginary modes and those under 50 cm⁻¹ raised to that, which understates the entropy of what is loosely bound.", "°C": [200, 300, 400], "forward": {"rev-vdW-DF2_zero_point_change_to_the_top_eV": -0.19, "rev-vdW-DF2_prefactor_over_the_top_at_300_°C_per_s": "2.9e+13", "log10_rate_constant_per_s": {"rev-vdW-DF2": [2.4, 4.4, 5.9], "r²SCAN+rVV10": [1.9, 4.0, 5.5], "optB88-vdW": [1.8, 3.9, 5.4], "RPBE": [2.4, 4.4, 5.9], "range": [0.6, 0.5, 0.5], "range_without_RPBE": [0.6, 0.5, 0.5]}}, "backward": {"rev-vdW-DF2_zero_point_change_to_the_top_eV": -0.06, "rev-vdW-DF2_prefactor_over_the_top_at_300_°C_per_s": "7.1e+12", "log10_rate_constant_per_s": {"rev-vdW-DF2": [1.6, 3.6, 5.1], "r²SCAN+rVV10": [-0.9, 1.6, 3.3], "optB88-vdW": [1.0, 3.1, 4.6], "RPBE": [0.7, 2.9, 4.4], "range": [2.5, 2.0, 1.8], "range_without_RPBE": [2.5, 2.0, 1.8]}}}, "in_rev-vdW-DF2": {"apart": {"CHCHCHCHCH*": "C to 2 Si; C to 1 Ni (×3); C to 1 Ni and 1 Si", "CHCHCHCCH*": "C to 1 Ni and 1 Si; C to 1 Si; C to 1 Ni and 2 Si", "H*": "H to 1 Si"}, "along_the_path": {"before": {"eV_against_the_top_on_the_structures_mesh": -0.83, "parting_C7–H8_Å": 1.12, "bonded": "C to 1 Si; C to 1 Ni; C to 2 Ni; C to 2 Si"}, "top": {"eV_against_the_top_on_the_structures_mesh": 0.0, "parting_C7–H8_Å": 1.92, "bonded": "C to 1 Si; C to 1 Ni; C to 2 Ni; H to 1 Ni; C to 2 Si"}, "after": {"eV_against_the_top_on_the_structures_mesh": -0.35, "parting_C7–H8_Å": 2.72, "bonded": "C to 1 Si; C to 1 Ni; C to 2 Ni; H to 2 Ni; C to 2 Si"}}, "at_the_top": {"bonds_to_the_slab_Å": {"C1–Si(s)": [1.86], "C5–Ni(s)": [2.19], "C7–Ni(s)": [1.98, 2.02], "H8–Ni(s)": [1.51], "C9–Si(s)": [1.95, 2.0]}, "own_bonds_Å": {"C1–C3": 1.36, "C3–C5": 1.46, "C5–C7": 1.41, "C7–C9": 1.5}, "bader_charge_e": -2.13, "bader_charges_e": {"C1": -0.74, "C3": -0.01, "C5": -0.08, "C7": -0.22, "C9": -1.13}, "work_function_eV": {"clean": 5.01, "with_it": 4.48}, "d_band_centre_of_the_bonded_atoms_when_clean_eV": -1.77, "largest_move_of_a_slab_atom_Å": 0.37, "wavenumbers_cm-1": "563i 127 197 229 325 355 371 419 433 523 555 593 674 719 819 859 920 932 991 1077 1119 1222 1302 1380 1508 1796 2967 3001 3018 3061", "structure_Å": "C1 0.00 0.00 1.87; H2 -0.98 -0.07 2.35; C3 1.12 -0.23 2.60; H4 1.03 -0.59 3.63; C5 2.50 -0.02 2.16; H6 3.27 -0.50 2.78; C7 2.95 1.03 1.33; H8 1.64 2.42 1.48; C9 4.35 1.57 1.29; H10 4.78 1.85 2.27; Si(s) 0.25 0.41 0.07; Ni(s) 2.51 -0.43 0.01; Ni(s) 1.86 2.04 0.03; Si(s) 5.66 0.65 0.10; Si(s) 4.01 2.96 -0.04"}}, "notes_on_the_results": {"doubts": ["CHCHCHCHCH* moves an atom of the slab by 1.09 Å, so it doesn't simply lie on the face as that was cut."]}, "run_times": ["a search for a fragment's poses with the learned potential PET-MAD (90 atoms): 790 s on 16 vCPUs (AMD EPYC).", "a search for a step's saddles with the learned potential PET-MAD (90 atoms): 645 s on 16 vCPUs (AMD EPYC).", "rev-vdW-DF2 search for a saddle and its ends in our DFT code, with the learned potential PET-MAD choosing the steps, 2 runs (90 atoms): 465 to 679 s each on 16 vCPUs (AMD EPYC).", "rev-vdW-DF2 relaxation of a slab in our DFT code (80 atoms): 40 s on 16 vCPUs (Intel Xeon).", "rev-vdW-DF2 single point on a slab in our DFT code, with a search for lower electronic states, 3 runs (80 to 90 atoms): 25 to 796 s each on 16 vCPUs (AMD EPYC, Intel Xeon).", "r²SCAN+rVV10 single point on a slab in our DFT code, with a search for lower electronic states, 2 runs (80 to 90 atoms): 201 to 243 s each on 16 vCPUs (Intel Xeon).", "optB88-vdW single point on a slab in our DFT code, with a search for lower electronic states, 2 runs (80 to 90 atoms): 48 to 71 s each on 16 vCPUs (AMD EPYC, Intel Xeon).", "RPBE single point on a slab in our DFT code, with a search for lower electronic states, 2 runs (80 to 90 atoms): 28 to 105 s each on 16 vCPUs (AMD EPYC, Intel Xeon).", "searches for saddles and their ends with a learned potential, and not DFT (90 atoms): 23 s on one shared H100.", "rev-vdW-DF2 force constants of an adsorbate by finite differences in our DFT code, 2 runs (90 atoms): 692 to 1,354 s each on 16 vCPUs (AMD EPYC, Intel Xeon)."]}